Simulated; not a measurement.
{"step": "CO* → C* + O*", "covered_by": "O*, 12 in the cell, or 11.8 a nm²", "face": "Ru(0001)", "about": "Part of a network of reactions for the thermal atomic layer deposition of Ru on itself. The slab was cut from the crystal at rev-vdW-DF2's lattice (a = 2.711, c = 4.276 Å), and is 6.4 Å thick, with its lowest 50% of atoms held. In rev-vdW-DF2's tests of this slab with Cl, CO and an adatom, a finer k-mesh than the energies' moved an energy of adsorption by up to 0.01 eV (0.5%), a wider cell (where the site was the same) by 0.01 eV (0.6%), and more held layers by 0.07 eV (3.3%), where the percentages are of those energies' mean size.", "method": "Plane-wave PAW DFT in our DFT code. rev-vdW-DF2 made the structures and vibrations, from starts that learned potentials proposed, and r²SCAN+rVV10, optB88-vdW and RPBE are single points on those structures. optB88-vdW is close kin to rev-vdW-DF2, so their agreement shows little. RPBE has no dispersion, so it binds large fragments too weakly, to the slab and to each other. A star marks what is adsorbed. Energies are electronic, with no zero-point energy unless they say so. PET-MAD ran with D3 dispersion. The slab is Ru64, with its lowest 32 atoms held, in a cell of 1.02 nm² by 22.5 Å, with a dipole correction. Its k-mesh is 2×2 shifted for structures and 3×3 shifted for energies, which are extrapolated from a Gaussian smearing of 0.2 eV. Each energy had a search for lower electronic states. rev-vdW-DF2's also tested for a magnet, and the other methods have spin only where it found one. In a bond or a structure the slab's atoms are marked (s) and the layer's (l), and z is from the slab's highest atom under the layer alone. Atoms count as bonded within 1.22 times the sum of their covalent radii plus 0.1 Å, and hollows of different stacking aren't told apart. Wavenumbers are with the slab held still, so by the reduced mass the stretch of a bond to one of its atoms is too low, by up to about half where that atom is much the lighter. The layer is held still too, so the stretch of a heavy atom's bond to one of its light atoms can be several times too low. The layer's copies are spectators, and whatever the equation names is added to them. Every structure has that same count, which stay whole on the slab but are arranged anew, and its energy is taken against the layer alone, as its own search arranged it, which needn't be the lowest way. What is added can squeeze the spectators into the rest of a small cell, which can cost more than on a wide face at this coverage. Only a metal atom that is added, bare or in a complex, may bond to spectators, and not if one of its ligands is their like. Any other bond to one counts as another species, and so as another step. Whether such a layer would form, or last at a process's temperature, isn't tested here. Each reactant and product is at its lowest found, in a cell of its own with the whole layer.", "the_layer_alone_in_rev-vdW-DF2": {"copies_by_their_bonds": {"O to 3 Ru": 12}}, "search": "The learned potential PET-MAD began 18 scans and 40 guesses with the bonds half made, tried tops in 112 further arrangements of the spectators, and refined the lowest. DFT tried 3 of its lowest paths, and a lower one may exist. Moves between sites, of the spectators too, are taken to be faster than the step.", "known_errors": ["Against 15 barriers of small molecules on Ru, Rh, Ir and NiAl, derived from measurements (three are those of functionals that match molecular beams, one of them RPBE), the mean absolute error was 0.41 eV (46% of the mean size) in rev-vdW-DF2, 0.50 (55%) in r²SCAN+rVV10, 0.35 (39%) in optB88-vdW and 0.16 (18%) in RPBE. On average rev-vdW-DF2 put the 7 from the gas 0.56 eV (77%) too low, the 5 splittings on the surface 0.29 eV (31%) too low and the 3 recombinations 0.28 eV (22%) too high. In rev-vdW-DF2, 29 differences between them of over 0.2 eV (0.87 on average) were 58% off, and 86% had the right sign. So rev-vdW-DF2 missed our pass mark (0.2 eV and 25%, with differences under 50% off and 85% right in sign). RPBE met it. Trends between faces are barely tested. No measured case had a halogen, a precursor or a large ligand, or was on Mo or a silicide.", "That check is of clean faces. Among spectators only two values were checked, water's binding among O on Ru and CO's barrier to burning among O on Rh (with 0.44 of a layer, against the measured 0.5), and the mean absolute error was 0.18 eV (20% of the mean size) in rev-vdW-DF2, 0.33 (37%) in r²SCAN+rVV10, 0.18 (21%) in optB88-vdW and 0.27 (30%) in RPBE. These are too few for a pass.", "A lower arrangement may exist. A fragment that is no step's reactant has seldom had such a start.", "Of 161 random states and tops on covered faces, a search twice as long from another seed found one lower by over 0.1 eV for 29 (18%), by 1.12 eV at most, and only a higher one for 25. It found one for 1 of the 2 that had none.", "In 14 random cases with no spin in the narrower cells, VASP's r²SCAN+rVV10 gave the saddles' heights over their two ends within 0.008 eV of this program's on average (1.0% of their mean size), and 0.04 eV at worst."], "outcome": "The top is a saddle that was converged on DFT's forces, with a negative curvature along its mode. DFT relaxations from its two sides gave the structures before and after it. Those could stop at 0.05 eV/Å, so either may be a shelf and no true minimum.", "top_above_the_reactants_eV": {"covered": {"rev-vdW-DF2": 3.91, "r²SCAN+rVV10": 4.05, "optB88-vdW": 4.02, "RPBE": 4.27, "range": "0.36 eV, 9% of their mean size (0.14 eV without RPBE)"}, "clean": {"rev-vdW-DF2": 2.03, "r²SCAN+rVV10": 2.07, "optB88-vdW": 2.13, "RPBE": 2.42}}, "top_above_the_free_molecule_eV": {"covered": {"rev-vdW-DF2": 2.25, "r²SCAN+rVV10": 2.23, "optB88-vdW": 2.4, "RPBE": 3.06, "range": "0.83 eV, 33% of their mean size (0.17 eV without RPBE)", "signs": "agree"}, "clean": {"rev-vdW-DF2": 0.0, "r²SCAN+rVV10": -0.15, "optB88-vdW": 0.14, "RPBE": 0.77}}, "top_above_the_products_eV": {"covered": {"rev-vdW-DF2": 1.67, "r²SCAN+rVV10": 1.76, "optB88-vdW": 1.68, "RPBE": 1.8, "range": "0.13 eV, 8% of their mean size (0.09 eV without RPBE)"}, "clean": {"rev-vdW-DF2": 2.28, "r²SCAN+rVV10": 2.51, "optB88-vdW": 2.3, "RPBE": 2.21}}, "reaction_energy_eV": {"covered": {"rev-vdW-DF2": 2.24, "r²SCAN+rVV10": 2.29, "optB88-vdW": 2.33, "RPBE": 2.47, "range": "0.23 eV, 10% of their mean size (0.09 eV without RPBE)", "signs": "agree"}, "clean": {"rev-vdW-DF2": -0.25, "r²SCAN+rVV10": -0.44, "optB88-vdW": -0.18, "RPBE": 0.21}}, "rise_of_the_top_from_the_clean_face_eV": {"rev-vdW-DF2": 2.25, "r²SCAN+rVV10": 2.38, "optB88-vdW": 2.26, "RPBE": 2.29, "range": "0.13 eV, 6% of their mean size (0.13 eV without RPBE)", "signs": "agree"}, "rates": {"about": "By transition-state theory, at kT/h over the highest in free energy of the top and the two sides, with no tunnelling, diffusion or count of equivalent paths. Where two fragments meet, a constant is per site, and is to be multiplied by both coverages. The adsorbate's atoms vibrate harmonically on a rigid slab, with imaginary modes and those under 50 cm⁻¹ raised to that, which understates the entropy of what is loosely bound. They leave out the layer's own vibrations and the entropy of its arrangements.", "°C": [200, 300, 400], "forward": {"rev-vdW-DF2_zero_point_change_to_the_top_eV": -0.06, "rev-vdW-DF2_prefactor_over_the_top_at_300_°C_per_s": "4.9e+11", "log10_rate_constant_per_s": {"rev-vdW-DF2": [-29.2, -22.1, -17.1], "r²SCAN+rVV10": [-30.8, -23.4, -18.2], "optB88-vdW": [-30.4, -23.1, -17.9], "RPBE": [-33.1, -25.3, -19.8], "range": [3.9, 3.2, 2.7], "range_without_RPBE": [1.6, 1.3, 1.1]}}, "backward": {"rev-vdW-DF2_zero_point_change_to_the_top_eV": -0.04, "rev-vdW-DF2_prefactor_over_the_top_at_300_°C_per_s": "9.7e+12", "log10_rate_constant_per_s": {"rev-vdW-DF2": [-4.4, -1.3, 0.8], "r²SCAN+rVV10": [-5.4, -2.2, 0.1], "optB88-vdW": [-4.6, -1.5, 0.7], "RPBE": [-5.8, -2.5, -0.1], "range": [1.4, 1.2, 0.9], "range_without_RPBE": [1.0, 0.9, 0.7]}}, "from_the_gas": {"about": "Of an ideal gas that is trapped at every collision, and then either leaves or takes this step, on 15 sites a nm². It assumes a free way to where the path begins, which may be a ready hole in the layer, so the real chance may be orders of magnitude lower.", "collisions_per_site_and_s_at_10_Pa": [15000.0, 14000.0, 13000.0], "log10_chance_per_collision_if_the_way_in_is_free": {"rev-vdW-DF2": [-28.2, -24.0, -21.0], "r²SCAN+rVV10": [-28.0, -23.8, -20.8], "optB88-vdW": [-29.8, -25.3, -22.0], "RPBE": [-36.8, -31.1, -27.0], "range": [8.8, 7.3, 6.2], "range_without_RPBE": [1.8, 1.5, 1.2]}}}, "in_rev-vdW-DF2": {"apart": {"CO*": "C to 1 Ru", "C*": "C to 3 Ru", "O*": "O to 3 Ru"}, "along_the_path": {"before": {"eV_against_the_top_on_the_structures_mesh": -3.9, "parting_C1–O2_Å": 1.15, "bonded": "C to 1 Ru"}, "top": {"eV_against_the_top_on_the_structures_mesh": 0.0, "parting_C1–O2_Å": 1.9, "bonded": "C to 3 Ru; O to 2 Ru"}, "after": {"eV_against_the_top_on_the_structures_mesh": -1.33, "parting_C1–O2_Å": 2.66, "bonded": "C to 3 Ru; O to 3 Ru"}}, "at_the_top": {"bonds_to_the_slab_Å": {"C1–Ru(s)": [1.94, 1.94, 2.03], "O2–Ru(s)": [1.98, 2.1]}, "bader_charge_e": -0.91, "bader_charges_e": {"C1": -0.27, "O2": -0.64}, "work_function_eV": {"the_layer_alone": 6.48, "with_it": 6.67}, "wavenumbers_cm-1": "480i 327 383 515 559 575", "to_the_nearest_spectators_Å": ["C1–O(l) 2.66", "C1–O(l) 2.86", "C1–O(l) 2.92"], "structure_Å": "C1 0.00 0.00 1.12; O2 0.95 -1.60 1.50; Ru(s) -1.49 -0.57 0.02; Ru(s) 1.31 -0.59 -0.17; Ru(s) -0.08 1.73 0.07; Ru(s) -0.06 -2.83 0.13; O(l) -1.55 -2.15 1.23; O(l) 1.37 2.51 1.22; O(l) -2.91 0.22 1.22"}}, "run_times": ["a search for a fragment's layers with the learned potential PET-MAD (82 atoms): 707 s on 16 vCPUs (AMD EPYC).", "anneals by molecular dynamics, and relaxations with a learned potential, and not DFT (76 atoms): 113 s on one shared H100.", "relaxations with a learned potential, and not DFT (76 atoms): 1 s on one shared H100.", "rev-vdW-DF2 relaxation of a slab in our DFT code, 4 runs (76 atoms): 34 to 38 s each on 16 vCPUs (AMD EPYC).", "rev-vdW-DF2 single point on a slab in our DFT code, with a search for lower electronic states, 3 runs (76 to 78 atoms): 17 to 392 s each on 16 vCPUs (AMD EPYC).", "a search for a fragment's poses with the learned potential PET-MAD (66 atoms): 100 s on 16 vCPUs (AMD EPYC).", "a search for a step's saddles with the learned potential PET-MAD, 2 runs (66 to 78 atoms): 488 to 646 s each on 16 vCPUs (AMD EPYC, Intel Xeon).", "a search for a fragment's poses among spectators with the learned potential PET-MAD (78 atoms): 237 s on 16 vCPUs (Intel Xeon).", "rev-vdW-DF2 search for a saddle and its ends in our DFT code, with the learned potential PET-MAD choosing the steps (78 atoms): 1,685 s on 16 vCPUs (Intel Xeon).", "r²SCAN+rVV10 single point on a slab in our DFT code, with a search for lower electronic states, 2 runs (76 to 78 atoms): 132 to 152 s each on 16 vCPUs (AMD EPYC).", "optB88-vdW single point on a slab in our DFT code, with a search for lower electronic states, 2 runs (76 to 78 atoms): 44 to 253 s each on 16 vCPUs (AMD EPYC, Intel Xeon).", "RPBE single point on a slab in our DFT code, with a search for lower electronic states, 2 runs (76 to 78 atoms): 33 to 100 s each on 16 vCPUs (AMD EPYC, Intel Xeon).", "rev-vdW-DF2 force constants of an adsorbate by finite differences in our DFT code (78 atoms): 138 s on 16 vCPUs (AMD EPYC)."]}